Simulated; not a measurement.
{"formula": "Ga2GeO5", "space_group": "Pnnm", "property": "vacancy", "of": {"defect": "O vacancy", "site": ["O", "4g", 0.1003, 0.5983, 0], "charge": 0}, "method": {"name": "r²SCAN supercell, relaxed in a fixed cell", "program": "dft", "known_error": "In 25 pure metals the vacancy's energy was 0.3 eV from the measured one on average and up to 1.1 eV off, and O's in twelve oxides 0.8 eV and up to 1.9; no alloy or metallic compound was checked, and of magnetic compounds only two oxides, whose O vacancies were 0.3 and 0.9 eV too high."}, "notes": ["It is in a supercell of 64 atoms that repeats every 10.0 Å.", "In the compound the chemical potential of O is at most its element's, and wherever it is lower, the vacancy costs less by as much.", "Only the neutral defect was calculated, though in a crystal with a gap a charged one may cost less.", "An element's sites are numbered in the order in which the structure lists them.", "The remaining notes are on the crystal's structure and ground state.", "The gap in r²SCAN is typically 20 to 30% too narrow, by our tests."], "structure": {"cell": {"a": 8.12, "b": 8.286, "c": 5.842}, "sites": [["Ga", "4e", 0, 0, 0.2437], ["Ga", "4g", 0.1304, 0.3601, 0], ["Ge", "4g", 0.2464, 0.7511, 0], ["O", "4g", 0.0741, 0.1367, 0], ["O", "4g", 0.1003, 0.5983, 0], ["O", "4g", 0.4309, 0.638, 0], ["O", "8h", 0.229, 0.8732, 0.2439]], "relaxed_in": "r²SCAN", "starting_structure": "a calculated one from the Materials Cloud three-dimensional crystals database, as copied in the data set Massive Atomic Diversity"}, "values": {"formation_energy_with_its_atom_put_in_its_element_eV": 3.58, "the_same_with_no_atom_moved_eV": 4.79, "element_as": "O₂ molecules", "change_of_net_moment_muB": 0.0}, "ground_state": {"method": "r²SCAN", "program": "dft", "energy_above_hull_meV_per_atom": 14, "magnetic_order": "none"}, "notes_on_the_results": {"notes": ["Of the sites that DFT relaxed, the cheapest is O2.", "Relaxing moves the nearest atoms: 1 Ge by 0.44 Å inwards; 2 Ga by 0.02 to 0.17 Å outwards. The only distance that shortens by 0.4 Å or more, to under 3.6 Å, is Ge–O, from 4.04 to 3.37 Å.", "The crystal's gap in r²SCAN is 3.29 eV, and the vacancy leaves 2.0 electrons in it, about 1.2 eV above the valence band.", "A learned potential (PET-OMat) finds the crystal itself ready to distort, which may be its own error, so DFT started from the undistorted crystal. Other minima weren't looked for, and one may be lower. Also relaxed: O4, 0.21 eV higher (its largest move is Ge's 0.35 Å, its shortest new contact is Ga–Ge at 2.70 Å and its highest filled level lies about 0.4 eV above the valence band); O3, 0.63 eV higher (its largest move is Ge's 0.36 Å and its highest filled level lies about 0.6 eV above the valence band); O1, 1.58 eV higher (its largest move is Ga's 0.28 Å and its highest filled level lies about 1.7 eV above the valence band)."]}, "run_times": {"this_property": ["The learned potential PET-OMat, relaxations of a supercell with a vacancy (63 atoms, 4 defect positions): 93 s on 16 vCPUs (AMD EPYC).", "r²SCAN relaxation in a fixed cell, 5 runs (2×2×2 k-mesh): from 20 s (64 atoms, 5 steps) to 34 s (63 atoms, 8 steps) on 16 vCPUs (AMD EPYC), summing to 2.5 min.", "r²SCAN single point, 9 runs (63 atoms): from 20 s to 40 s (both of those: 2×2×2 k-mesh, spin-polarised) on 16 vCPUs (AMD EPYC), summing to 4.2 min.", "r²SCAN single point, 3 runs: from 11 s (32 atoms, 16 k-points) to 37 s (63 atoms, 2×2×2 k-mesh) on 4 vCPUs, summing to 66 s.", "Together these used 2.3 vCPU-hours.", "Its runs, timed or not, include those on the perfect crystal, but not any shared ones behind its element's energy."]}}